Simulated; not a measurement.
{"formula": "LaMgPd5P2", "space_group": "P4/mmm", "property": "relaxed structure and formation energy", "method": {"name": "r²SCAN", "program": "dft", "known_error": "On compounds other than oxides and halides in our tests, it missed measured formation enthalpies by 0.06 eV per atom and volumes by 1.6% on average. Its competing phases and elements may have used one too. Put on one zero, their energies agreed within 0.13 meV per atom in nine of ten, but about one magnetic run in fifty ended in another state."}, "notes": ["A learned potential took the relaxation's first steps, and DFT finished it. No distortion of lower symmetry was looked for, except any that an order of spins or orbitals brings, so the crystal may be unstable against one.", "The hull is built from a list of measured and predicted phases of these elements, in the same method. Most of those were relaxed by a learned potential and then loosely by DFT, which in a few left the potential's cell as it was.", "In our tests the cohesive energies of 22 transition metals missed by 0.4 eV per atom on average, and a compound carries its elements' errors in proportion.", "The states at the Fermi level are averaged over about 0.1 eV.", "A label such as Pd1 counts that element's sites, in the structure's order.", "Our list of phases has no other structure of this formula, so none was compared."], "values": {"formation_energy_eV_per_atom": -0.907, "energy_above_hull_meV_per_atom": 3, "cohesive_energy_eV_per_atom": 4.56, "band_gap_eV": 0.0, "states_at_fermi_level_per_eV_per_atom": 0.22, "unenhanced_sommerfeld_coefficient_mJ_per_K2_per_mol_of_atoms": 0.52, "density_g_per_cm3": 8.49, "volume_Å3_per_atom": 16.45, "magnetic_order": "none", "dimensions_of_bonding": 3, "is_polar": false, "nearest_neighbours_Å": {"P–P": 2.3, "Pd–P": 2.42, "Mg–Pd": 2.8, "Pd–Pd": 2.8, "La–Pd": 3.16}, "neighbours": {"La": "8 Pd at 3.16 Å and 8 P at 3.17 Å", "Mg": "12 Pd (8 at 2.80 and 4 at 2.95 Å) [cuboctahedron]", "Pd1": "8 Pd at 2.80 Å, 4 Mg at 2.95 Å and 2 P at 3.09 Å", "Pd2": "2 P at 2.42 Å (119° apart), 2 Mg at 2.80 Å, 6 Pd (2 at 2.80 and 4 at 2.95 Å) and 2 La at 3.16 Å", "P": "1 P at 2.30 Å, 5 Pd (4 at 2.42 and 1 at 3.09 Å) and 4 La at 3.17 Å"}, "lowest_mixture_of_other_formulas": [{"formula": "La2Pd4P3", "space_group": "I-4m2", "share_of_atoms": 0.5, "formation_energy_eV_per_atom": -1.188, "structure_is_by_analogy": true}, {"formula": "MgPd5P", "space_group": "P4/mmm", "share_of_atoms": 0.389, "formation_energy_eV_per_atom": -0.608, "structure_is_from": "the Materials Project"}, {"formula": "MgPd", "space_group": "Pm-3m", "share_of_atoms": 0.111, "formation_energy_eV_per_atom": -0.717, "structure_is_from": "the Materials Project"}], "energy_above_that_mixture_meV_per_atom": 3}, "structure": {"cell": {"a": 4.177, "c": 8.486}, "sites": [["La", "1a", 0, 0, 0], ["Mg", "1b", 0, 0, 0.5], ["Pd", "1d", 0.5, 0.5, 0.5], ["Pd", "4i", 0, 0.5, 0.2795], ["P", "2h", 0.5, 0.5, 0.1354]], "relaxed_in": "r²SCAN", "before_relaxation": {"source": "a calculated one from the Alexandria database", "space_group": "P4/mmm", "cell": {"a": 4.179, "c": 8.624}, "sites": [["La", "1a", 0, 0, 0], ["Mg", "1b", 0, 0, 0.5], ["Pd", "1d", 0.5, 0.5, 0.5], ["Pd", "4i", 0, 0.5, 0.2776], ["P", "2h", 0.5, 0.5, 0.1338]]}}, "notes_on_the_results": {"notes": ["The formation energy is relative to double hcp La, hcp Mg, fcc Pd (ferromagnetic in r²SCAN, unlike the real metal; the moments lower it by about 10 meV per atom) and black P (measured enthalpies usually start from red P or else from white P, which lies higher).", "The relaxed crystal is itself among the listed phases, one from Alexandria.", "No lower state came from starting with parallel spins."]}, "run_times": {"relaxation_and_ground_state": ["The learned potential PET-MAD, first guess at the structure, which DFT may not use (9 atoms): 13 s on 4 vCPUs (AMD EPYC).", "r²SCAN single point, 5 runs (9 atoms): from 8 s (216 k-points, light settings) to 17 s (576 k-points) on 4 vCPUs (AMD EPYC), summing to 62 s.", "r²SCAN relaxation (9 atoms, 294 k-points, 5 steps): 23 s on 4 vCPUs (AMD EPYC).", "r²SCAN single point with band energies (9 atoms, 294 k-points, bands at 158 k-points): 10 s on 16 vCPUs (AMD EPYC).", "Together these used 9.2 vCPU-minutes."]}}